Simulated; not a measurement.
{"formula": "Eu2SeBr2", "space_group": "P-3m1", "property": "relaxed structure and formation energy", "method": {"name": "r²SCAN+rVV10", "program": "dft", "known_error": "On layered crystals in our tests, it missed measured formation enthalpies by 0.08 eV per atom and volumes by 1.9% on average. Its competing phases and elements may have used any of our builds. Put on one zero, their energies agreed within 0.13 meV per atom in nine of ten, but about one magnetic run in fifty ended in another state."}, "notes": ["A learned potential took the relaxation's first steps, and DFT finished it. No distortion of lower symmetry was looked for, except any that an order of spins or orbitals brings, so the crystal may be unstable against one.", "The hull is built from a list of measured and predicted phases of these elements, in the same method. Most of those were relaxed by a learned potential and then loosely by DFT, which in a few left the potential's cell as it was.", "r²SCAN can make the volume of a compound of divalent Eu 5% too small.", "r²SCAN+rVV10 can choose the wrong magnetic order, or give one to a crystal that really has none."], "caution": "Some of these results are doubtful; see the notes after them.", "structure": {"cell": {"a": 4.375, "c": 9.696}, "sites": [["Eu", "2d", "1/3", "2/3", 0.1802], ["Se", "1a", 0, 0, 0], ["Br", "2d", "1/3", "2/3", 0.6536]], "relaxed_in": "r²SCAN+rVV10", "before_relaxation": {"source": "a calculated one, made by putting other elements into a structure from the Materials Project or the Crystallography Open Database and relaxing it with the learned potential PET-OMat", "space_group": "P-3m1", "cell": {"a": 4.409, "c": 12.326}, "sites": [["Eu", "2d", "1/3", "2/3", 0.1428], ["Se", "1a", 0, 0, 0], ["Br", "2d", "1/3", "2/3", 0.7248]]}}, "values": {"formation_energy_eV_per_atom": -2.295, "energy_above_hull_meV_per_atom": 44, "cohesive_energy_eV_per_atom": 4.39, "band_gap_eV": 0.23, "gap_is_direct": false, "least_direct_gap_eV": 0.33, "density_g_per_cm3": 5.61, "volume_Å3_per_atom": 32.14, "magnetic_order": "ferromagnetic", "kind_of_order_is_decided_in_this_method": false, "net_moment_μB_per_formula_unit": 14.0, "dimensions_of_bonding": 2, "is_polar": false, "nearest_neighbours_Å": {"Eu–Br": 3.0, "Eu–Se": 3.07}, "neighbours": {"Eu": "3 Br at 3.00 Å and 3 Se at 3.07 Å [EuBr₃Se₃ octahedron, angles 88 to 94°]", "Se": "6 Eu at 3.07 Å", "Br": "3 Eu at 3.00 Å"}, "lowest_mixture_of_other_formulas": [{"formula": "EuBr2", "space_group": "P4/n", "share_of_atoms": 0.6, "formation_energy_eV_per_atom": -2.329, "structure_is_from": "the Materials Project"}, {"formula": "EuSe", "space_group": "Fm-3m", "share_of_atoms": 0.4, "formation_energy_eV_per_atom": -2.353, "structure_is_from": "the Materials Project"}], "energy_above_that_mixture_meV_per_atom": 44}, "notes_on_the_results": {"notes": ["The crystal's relaxation moved far from the starting structure.", "Through its 3 Se and 3 Br, Eu shares edges with 9 Eu, and corners with 3 Eu (Eu–Se–Eu 180°).", "The strongest bonds, judged by their lengths, form layers, and the shortest contact between those is Br–Br at 3.90 Å.", "The formation energy is relative to distorted bcc Eu (antiferromagnetic in r²SCAN+rVV10), trigonal Se and solid Br₂.", "Another structure of this formula, one from Alexandria in space group R-3m, lies 2 meV per atom above the crystal, which counts as a tie, and has nearly the same volume.", "The magnetic order is undecided, since the lowest states are too close to rank with confidence.", "The gap depends on the order: in r²SCAN+rVV10 and on the same k-points, another state, with opposed spins and no net moment, has a gap that is 0.07 eV wider.", "The band gap is indirect, from Γ to M. Both edges of the gap belong to the majority spin. The least direct gap within one spin lies at M. r²SCAN puts europium's filled 4f states too high, so the real gap may be much wider than r²SCAN's."]}, "run_times": {"relaxation_and_ground_state": ["r²SCAN+rVV10 single point, 14 runs (spin-polarised): from 7 s (5 atoms, 72 k-points, light settings) to 25 s (10 atoms, 36 k-points, light settings) on 4 vCPUs (Intel Xeon), summing to 3.1 min.", "r²SCAN+rVV10 single point, 4 runs (spin-polarised, light settings): from 6 s (10 atoms, 128 k-points) to 19 s (20 atoms, 48 k-points) on 16 vCPUs (Intel Xeon), summing to 42 s.", "r²SCAN+rVV10 relaxation, 5 runs (spin-polarised): from 5 s (5 atoms, 243 k-points, 2 steps) to 15 s (5 atoms, 144 k-points, 9 steps) on 16 vCPUs (Intel Xeon), summing to 50 s.", "r²SCAN+rVV10 single point with band energies (5 atoms, 300 k-points, bands at 114 k-points, spin-polarised): 13 s on 16 vCPUs (Intel Xeon).", "r²SCAN+rVV10 single point with band energies (5 atoms, 300 k-points, bands at 23 k-points, spin-polarised): 17 s on 4 vCPUs (Intel Xeon).", "Together these used 41 vCPU-minutes."]}}